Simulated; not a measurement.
{"series": "Bilayers of one compound, of GaSe's type, in which one layer is the mirror image of the other", "what_changes": "the compound", "about": "These values are gathered from the members' own records, and the series may have further members that aren't given here. A pair of members is compared in the methods that have both. The methods disagree on it if two put it in opposite orders, each by more than any stated margin, and it's otherwise too close to tell if one is within that margin. Signs are counted likewise. A percentage is null where the mean size is within the margin. Agreement between methods doesn't show that they're right.", "quantities": [{"quantity": "the size of the change in the potential's step between the two hollow stackings, in mV", "methods_and_checks": ["Plane-wave PAW DFT in VASP, for free-standing layers with static nuclei, each in its method's own structure. Any values in HSE06 or the RPA are instead single points on the r²SCAN+rVV10 structures. Each layer's type of structure is assumed, and it may never have been made in that form. r²SCAN+rVV10's steps are 10% off measured ones in bilayers and 20% in thicker stacks, for BN and dichalcogenides. It puts MoS₂'s above those of WS₂, MoSe₂ and WSe₂, where the one study of all four puts it lowest. Barriers, binding energies and gaps weren't checked against measurements, and the one wall's width that was is 51% too large. "], "members": [{"member": "Two layers of GaSe-type AlS, parallel", "r²SCAN+rVV10": 22.2, "LDA": 17.9, "HSE06-D3(BJ)": 22.9}, {"member": "Two layers of GaS, parallel", "r²SCAN+rVV10": 20.5, "LDA": 46.7, "HSE06-D3(BJ)": 14.0}, {"member": "GaSe-type Ga₂SSe (Se–Ga–Ga–S from the bottom) on GaSe-type Ga₂SSe (S–Ga–Ga–Se from the bottom), parallel", "r²SCAN+rVV10": 34.1, "LDA": 57.4, "HSE06-D3(BJ)": 31.5}, {"member": "GaSe-type Ga₂SSe (S–Ga–Ga–Se from the bottom) on GaSe-type Ga₂SSe (Se–Ga–Ga–S from the bottom), parallel", "r²SCAN+rVV10": 7.2, "LDA": 30.6, "HSE06-D3(BJ)": 0.8}, {"member": "GaSe-type GaInS₂ (S–Ga–In–S from the bottom) on GaSe-type GaInS₂ (S–In–Ga–S from the bottom), parallel", "r²SCAN+rVV10": 0.5, "LDA": 27.1, "HSE06-D3(BJ)": 8.6}, {"member": "GaSe-type GaInS₂ (S–In–Ga–S from the bottom) on GaSe-type GaInS₂ (S–Ga–In–S from the bottom), parallel", "r²SCAN+rVV10": 4.9, "LDA": 16.6, "HSE06-D3(BJ)": 7.0}, {"member": "Two layers of GaSe-type AlSe, parallel", "r²SCAN+rVV10": 3.9, "LDA": 2.8}, {"member": "Two layers of GaSe, parallel", "r²SCAN+rVV10": 35.4, "LDA": 61.7, "HSE06-D3(BJ)": 31.3}, {"member": "Two layers of GaSe-type InS, parallel", "r²SCAN+rVV10": 34.3, "LDA": 11.5, "HSE06-D3(BJ)": 38.6}, {"member": "GaSe-type GaInSe₂ (Se–Ga–In–Se from the bottom) on GaSe-type GaInSe₂ (Se–In–Ga–Se from the bottom), parallel", "r²SCAN+rVV10": 32.0, "LDA": 60.2, "HSE06-D3(BJ)": 24.1}, {"member": "GaSe-type GaInSe₂ (Se–In–Ga–Se from the bottom) on GaSe-type GaInSe₂ (Se–Ga–In–Se from the bottom), parallel", "r²SCAN+rVV10": 10.9, "LDA": 32.6, "HSE06-D3(BJ)": 10.8}, {"member": "GaSe-type Ga₂SeTe (Se–Ga–Ga–Te from the bottom) on GaSe-type Ga₂SeTe (Te–Ga–Ga–Se from the bottom), parallel", "r²SCAN+rVV10": 19.3, "LDA": 39.4, "HSE06-D3(BJ)": 11.6}, {"member": "GaSe-type Ga₂SeTe (Te–Ga–Ga–Se from the bottom) on GaSe-type Ga₂SeTe (Se–Ga–Ga–Te from the bottom), parallel", "r²SCAN+rVV10": 56.5, "LDA": 84.0, "HSE06-D3(BJ)": 57.0}, {"member": "GaSe-type In₂SSe (Se–In–In–S from the bottom) on GaSe-type In₂SSe (S–In–In–Se from the bottom), parallel", "r²SCAN+rVV10": 12.6, "LDA": 43.1, "HSE06-D3(BJ)": 11.5}, {"member": "GaSe-type In₂SSe (S–In–In–Se from the bottom) on GaSe-type In₂SSe (Se–In–In–S from the bottom), parallel", "r²SCAN+rVV10": 68.5, "LDA": 56.8, "HSE06-D3(BJ)": 74.1}, {"member": "Two layers of InSe, parallel", "r²SCAN+rVV10": 2.3, "LDA": 28.2, "HSE06-D3(BJ)": 0.5}, {"member": "Two layers of GaSe-type GaTe, parallel", "r²SCAN+rVV10": 78.8, "LDA": 121.1, "HSE06-D3(BJ)": 74.9}, {"member": "Two layers of GaSe-type AlTe, parallel", "r²SCAN+rVV10": 38.3, "LDA": 57.7, "HSE06-D3(BJ)": 38.2}, {"member": "GaSe-type In₂SeTe (Se–In–In–Te from the bottom) on GaSe-type In₂SeTe (Te–In–In–Se from the bottom), parallel", "r²SCAN+rVV10": 49.4, "LDA": 41.2, "HSE06-D3(BJ)": 55.2}, {"member": "GaSe-type In₂SeTe (Te–In–In–Se from the bottom) on GaSe-type In₂SeTe (Se–In–In–Te from the bottom), parallel", "r²SCAN+rVV10": 55.4, "LDA": 91.9, "HSE06-D3(BJ)": 56.5}, {"member": "GaSe-type GaInTe₂ (Te–Ga–In–Te from the bottom) on GaSe-type GaInTe₂ (Te–In–Ga–Te from the bottom), parallel", "r²SCAN+rVV10": 96.5, "LDA": 143.5, "HSE06-D3(BJ)": 87.7}, {"member": "GaSe-type GaInTe₂ (Te–In–Ga–Te from the bottom) on GaSe-type GaInTe₂ (Te–Ga–In–Te from the bottom), parallel", "r²SCAN+rVV10": 51.5, "LDA": 86.7, "HSE06-D3(BJ)": 52.9}, {"member": "Two layers of GaSe-type InTe, parallel", "r²SCAN+rVV10": 65.6, "LDA": 112.3, "HSE06-D3(BJ)": 62.7}]}, {"quantity": "the barrier to sliding out of the lower hollow, in meV per cell"}, {"quantity": "the binding energy, in meV/Å²"}, {"quantity": "the spacing in the lower hollow, in Å", "methods_and_checks": ["Plane-wave PAW DFT in VASP, for free-standing layers with static nuclei, each in its method's own structure. Any values in HSE06 or the RPA are instead single points on the r²SCAN+rVV10 structures. Each layer's type of structure is assumed, and it may never have been made in that form. r²SCAN+rVV10's steps are 10% off measured ones in bilayers and 20% in thicker stacks, for BN and dichalcogenides. It puts MoS₂'s above those of WS₂, MoSe₂ and WSe₂, where the one study of all four puts it lowest. Barriers, binding energies and gaps weren't checked against measurements, and the one wall's width that was is 51% too large. "], "members": [{"member": "Two layers of GaSe-type AlS, parallel", "r²SCAN+rVV10": 3.265, "LDA": 3.084}, {"member": "Two layers of GaS, parallel", "r²SCAN+rVV10": 3.184, "LDA": 3.01}, {"member": "GaSe-type Ga₂SSe (Se–Ga–Ga–S from the bottom) on GaSe-type Ga₂SSe (S–Ga–Ga–Se from the bottom), parallel", "r²SCAN+rVV10": 3.341, "LDA": 3.138}, {"member": "GaSe-type Ga₂SSe (S–Ga–Ga–Se from the bottom) on GaSe-type Ga₂SSe (Se–Ga–Ga–S from the bottom), parallel", "r²SCAN+rVV10": 3.152, "LDA": 2.974}, {"member": "GaSe-type GaInS₂ (S–Ga–In–S from the bottom) on GaSe-type GaInS₂ (S–In–Ga–S from the bottom), parallel", "r²SCAN+rVV10": 3.126, "LDA": 2.924}, {"member": "GaSe-type GaInS₂ (S–In–Ga–S from the bottom) on GaSe-type GaInS₂ (S–Ga–In–S from the bottom), parallel", "r²SCAN+rVV10": 3.083, "LDA": 2.877}, {"member": "Two layers of GaSe-type AlSe, parallel", "r²SCAN+rVV10": 3.376, "LDA": 3.174}, {"member": "Two layers of GaSe, parallel", "r²SCAN+rVV10": 3.304, "LDA": 3.098}, {"member": "Two layers of GaSe-type InS, parallel", "r²SCAN+rVV10": 3.006, "LDA": 2.8}, {"member": "GaSe-type GaInSe₂ (Se–Ga–In–Se from the bottom) on GaSe-type GaInSe₂ (Se–In–Ga–Se from the bottom), parallel", "r²SCAN+rVV10": 3.229, "LDA": 2.999}, {"member": "GaSe-type GaInSe₂ (Se–In–Ga–Se from the bottom) on GaSe-type GaInSe₂ (Se–Ga–In–Se from the bottom), parallel", "r²SCAN+rVV10": 3.196, "LDA": 2.953}, {"member": "GaSe-type Ga₂SeTe (Se–Ga–Ga–Te from the bottom) on GaSe-type Ga₂SeTe (Te–Ga–Ga–Se from the bottom), parallel", "r²SCAN+rVV10": 3.23, "LDA": 2.996}, {"member": "GaSe-type Ga₂SeTe (Te–Ga–Ga–Se from the bottom) on GaSe-type Ga₂SeTe (Se–Ga–Ga–Te from the bottom), parallel", "r²SCAN+rVV10": 3.6, "LDA": 3.339}, {"member": "GaSe-type In₂SSe (Se–In–In–S from the bottom) on GaSe-type In₂SSe (S–In–In–Se from the bottom), parallel", "r²SCAN+rVV10": 3.161, "LDA": 2.9}, {"member": "GaSe-type In₂SSe (S–In–In–Se from the bottom) on GaSe-type In₂SSe (Se–In–In–S from the bottom), parallel", "r²SCAN+rVV10": 2.974, "LDA": 2.748}, {"member": "Two layers of InSe, parallel", "r²SCAN+rVV10": 3.121, "LDA": 2.875}, {"member": "Two layers of GaSe-type GaTe, parallel", "r²SCAN+rVV10": 3.556, "LDA": 3.28}, {"member": "Two layers of GaSe-type AlTe, parallel", "r²SCAN+rVV10": 3.611, "LDA": 3.351}, {"member": "GaSe-type In₂SeTe (Se–In–In–Te from the bottom) on GaSe-type In₂SeTe (Te–In–In–Se from the bottom), parallel", "r²SCAN+rVV10": 3.04, "LDA": 2.773}, {"member": "GaSe-type In₂SeTe (Te–In–In–Se from the bottom) on GaSe-type In₂SeTe (Se–In–In–Te from the bottom), parallel", "r²SCAN+rVV10": 3.429, "LDA": 3.136}, {"member": "GaSe-type GaInTe₂ (Te–Ga–In–Te from the bottom) on GaSe-type GaInTe₂ (Te–In–Ga–Te from the bottom), parallel", "r²SCAN+rVV10": 3.479, "LDA": 3.188}, {"member": "GaSe-type GaInTe₂ (Te–In–Ga–Te from the bottom) on GaSe-type GaInTe₂ (Te–Ga–In–Te from the bottom), parallel", "r²SCAN+rVV10": 3.444, "LDA": 3.145}, {"member": "Two layers of GaSe-type InTe, parallel", "r²SCAN+rVV10": 3.381, "LDA": 3.065}], "agreement": {"margin": 0.005, "all methods": {"on_each_member's_sign": {"agree": 23, "disagree": 0}, "on_each_pair's_order": {"agree": 236, "disagree": 12, "too_close_to_tell": 5}}, "LDA against r²SCAN+rVV10": {"on_each_member's_sign": {"agree": 23, "disagree": 0}, "on_each_pair's_order": {"agree": 236, "disagree": 12, "too_close_to_tell": 5}, "mean_difference": -0.237, "mean_absolute_difference_as_percent_of_the_mean_size": 7.3, "mean_absolute_difference_in_changes_between_members_as_percent_of_their_mean_size": 22.1}}}, {"quantity": "the gap in the hollow that is lower in r²SCAN+rVV10, in eV", "methods_and_checks": ["Plane-wave PAW DFT in VASP, for free-standing layers with static nuclei, each in its method's own structure. Any values in HSE06 or the RPA are instead single points on the r²SCAN+rVV10 structures. Each layer's type of structure is assumed, and it may never have been made in that form. r²SCAN+rVV10's steps are 10% off measured ones in bilayers and 20% in thicker stacks, for BN and dichalcogenides. It puts MoS₂'s above those of WS₂, MoSe₂ and WSe₂, where the one study of all four puts it lowest. Barriers, binding energies and gaps weren't checked against measurements, and the one wall's width that was is 51% too large. "], "members": [{"member": "Two layers of GaSe-type AlS, parallel", "r²SCAN+rVV10": 2.118, "LDA": 1.711, "HSE06": 2.566}, {"member": "Two layers of GaS, parallel", "r²SCAN+rVV10": 2.38, "LDA": 1.958, "HSE06": 2.857}, {"member": "GaSe-type Ga₂SSe (Se–Ga–Ga–S from the bottom) on GaSe-type Ga₂SSe (S–Ga–Ga–Se from the bottom), parallel", "r²SCAN+rVV10": 2.222, "LDA": 1.776, "HSE06": 2.673}, {"member": "GaSe-type Ga₂SSe (S–Ga–Ga–Se from the bottom) on GaSe-type Ga₂SSe (Se–Ga–Ga–S from the bottom), parallel", "r²SCAN+rVV10": 2.196, "LDA": 1.76, "HSE06": 2.676}, {"member": "GaSe-type GaInS₂ (S–Ga–In–S from the bottom) on GaSe-type GaInS₂ (S–In–Ga–S from the bottom), parallel", "r²SCAN+rVV10": 2.014, "LDA": 1.607, "HSE06": 2.496}, {"member": "GaSe-type GaInS₂ (S–In–Ga–S from the bottom) on GaSe-type GaInS₂ (S–Ga–In–S from the bottom), parallel", "r²SCAN+rVV10": 2.008, "LDA": 1.549, "HSE06": 2.481}, {"member": "Two layers of GaSe-type AlSe, parallel", "r²SCAN+rVV10": 1.939, "LDA": 1.539, "HSE06": 2.327}, {"member": "Two layers of GaSe, parallel", "r²SCAN+rVV10": 2.048, "LDA": 1.576, "HSE06": 2.464}, {"member": "Two layers of GaSe-type InS, parallel", "r²SCAN+rVV10": 1.859, "LDA": 1.413, "HSE06": 2.294}, {"member": "GaSe-type GaInSe₂ (Se–Ga–In–Se from the bottom) on GaSe-type GaInSe₂ (Se–In–Ga–Se from the bottom), parallel", "r²SCAN+rVV10": 1.511, "LDA": 1.098, "HSE06": 1.897}, {"member": "GaSe-type GaInSe₂ (Se–In–Ga–Se from the bottom) on GaSe-type GaInSe₂ (Se–Ga–In–Se from the bottom), parallel", "r²SCAN+rVV10": 1.548, "LDA": 1.078, "HSE06": 1.929}, {"member": "GaSe-type Ga₂SeTe (Se–Ga–Ga–Te from the bottom) on GaSe-type Ga₂SeTe (Te–Ga–Ga–Se from the bottom), parallel", "r²SCAN+rVV10": 1.463, "LDA": 1.04, "HSE06": 1.833}, {"member": "GaSe-type Ga₂SeTe (Te–Ga–Ga–Se from the bottom) on GaSe-type Ga₂SeTe (Se–Ga–Ga–Te from the bottom), parallel", "r²SCAN+rVV10": 1.519, "LDA": 1.023, "HSE06": 1.878}, {"member": "GaSe-type In₂SSe (Se–In–In–S from the bottom) on GaSe-type In₂SSe (S–In–In–Se from the bottom), parallel", "r²SCAN+rVV10": 1.65, "LDA": 1.159, "HSE06": 2.03}, {"member": "GaSe-type In₂SSe (S–In–In–Se from the bottom) on GaSe-type In₂SSe (Se–In–In–S from the bottom), parallel", "r²SCAN+rVV10": 1.69, "LDA": 1.259, "HSE06": 2.092}, {"member": "Two layers of InSe, parallel", "r²SCAN+rVV10": 1.527, "LDA": 1.067, "HSE06": 1.869}, {"member": "Two layers of GaSe-type GaTe, parallel", "r²SCAN+rVV10": 1.267, "LDA": 0.834, "HSE06": 1.661}, {"member": "Two layers of GaSe-type AlTe, parallel", "r²SCAN+rVV10": 1.652, "LDA": 1.26, "HSE06": 2.0}, {"member": "GaSe-type In₂SeTe (Se–In–In–Te from the bottom) on GaSe-type In₂SeTe (Te–In–In–Se from the bottom), parallel", "r²SCAN+rVV10": 1.245, "LDA": 0.862, "HSE06": 1.55}, {"member": "GaSe-type In₂SeTe (Te–In–In–Se from the bottom) on GaSe-type In₂SeTe (Se–In–In–Te from the bottom), parallel", "r²SCAN+rVV10": 1.286, "LDA": 0.792, "HSE06": 1.577}, {"member": "GaSe-type GaInTe₂ (Te–Ga–In–Te from the bottom) on GaSe-type GaInTe₂ (Te–In–Ga–Te from the bottom), parallel", "r²SCAN+rVV10": 1.156, "LDA": 0.751, "HSE06": 1.526}, {"member": "GaSe-type GaInTe₂ (Te–In–Ga–Te from the bottom) on GaSe-type GaInTe₂ (Te–Ga–In–Te from the bottom), parallel", "r²SCAN+rVV10": 1.269, "LDA": 0.841, "HSE06": 1.625}, {"member": "Two layers of GaSe-type InTe, parallel", "r²SCAN+rVV10": 1.396, "LDA": 0.957, "HSE06": 1.733}], "agreement": {"margin": 0.02, "all methods": {"on_each_member's_sign": {"agree": 23, "disagree": 0}, "on_each_pair's_order": {"agree": 215, "disagree": 22}}, "LDA against r²SCAN+rVV10": {"on_each_member's_sign": {"agree": 23, "disagree": 0}, "on_each_pair's_order": {"agree": 235, "disagree": 4, "too_close_to_tell": 14}, "mean_difference": -0.437, "mean_absolute_difference_as_percent_of_the_mean_size": 25.8, "mean_absolute_difference_in_changes_between_members_as_percent_of_their_mean_size": 9.0}, "HSE06 against r²SCAN+rVV10": {"on_each_member's_sign": {"agree": 23, "disagree": 0}, "on_each_pair's_order": {"agree": 242, "disagree": 1, "too_close_to_tell": 10}, "mean_difference": 0.394, "mean_absolute_difference_as_percent_of_the_mean_size": 23.3, "mean_absolute_difference_in_changes_between_members_as_percent_of_their_mean_size": 15.2}}}, {"quantity": "a lone shear wall's width in the continuum model, in nm", "methods_and_checks": ["Plane-wave PAW DFT in VASP, for free-standing layers with static nuclei, each in its method's own structure. Any values in HSE06 or the RPA are instead single points on the r²SCAN+rVV10 structures. Each layer's type of structure is assumed, and it may never have been made in that form. r²SCAN+rVV10's steps are 10% off measured ones in bilayers and 20% in thicker stacks, for BN and dichalcogenides. It puts MoS₂'s above those of WS₂, MoSe₂ and WSe₂, where the one study of all four puts it lowest. Barriers, binding energies and gaps weren't checked against measurements, and the one wall's width that was is 51% too large. "], "members": [{"member": "Two layers of GaSe-type AlS, parallel", "r²SCAN+rVV10": 4.75, "LDA": 4.56}, {"member": "Two layers of GaS, parallel", "r²SCAN+rVV10": 4.55, "LDA": 4.34}, {"member": "GaSe-type Ga₂SSe (Se–Ga–Ga–S from the bottom) on GaSe-type Ga₂SSe (S–Ga–Ga–Se from the bottom), parallel", "r²SCAN+rVV10": 4.72, "LDA": 4.5}, {"member": "GaSe-type Ga₂SSe (S–Ga–Ga–Se from the bottom) on GaSe-type Ga₂SSe (Se–Ga–Ga–S from the bottom), parallel", "r²SCAN+rVV10": 4.22, "LDA": 4.03}, {"member": "GaSe-type GaInS₂ (S–Ga–In–S from the bottom) on GaSe-type GaInS₂ (S–In–Ga–S from the bottom), parallel", "r²SCAN+rVV10": 3.73, "LDA": 3.52}, {"member": "GaSe-type GaInS₂ (S–In–Ga–S from the bottom) on GaSe-type GaInS₂ (S–Ga–In–S from the bottom), parallel", "r²SCAN+rVV10": 4.06, "LDA": 3.92}, {"member": "Two layers of GaSe-type AlSe, parallel", "r²SCAN+rVV10": 4.74, "LDA": 4.48}, {"member": "Two layers of GaSe, parallel", "r²SCAN+rVV10": 4.55}, {"member": "Two layers of GaSe-type InS, parallel", "r²SCAN+rVV10": 3.45, "LDA": 3.23}, {"member": "GaSe-type GaInSe₂ (Se–Ga–In–Se from the bottom) on GaSe-type GaInSe₂ (Se–In–Ga–Se from the bottom), parallel", "LDA": 3.48}, {"member": "GaSe-type GaInSe₂ (Se–In–Ga–Se from the bottom) on GaSe-type GaInSe₂ (Se–Ga–In–Se from the bottom), parallel", "r²SCAN+rVV10": 4.17, "LDA": 3.84}, {"member": "GaSe-type Ga₂SeTe (Se–Ga–Ga–Te from the bottom) on GaSe-type Ga₂SeTe (Te–Ga–Ga–Se from the bottom), parallel", "r²SCAN+rVV10": 4.03, "LDA": 3.73}, {"member": "GaSe-type Ga₂SeTe (Te–Ga–Ga–Se from the bottom) on GaSe-type Ga₂SeTe (Se–Ga–Ga–Te from the bottom), parallel", "LDA": 3.8}, {"member": "GaSe-type In₂SSe (Se–In–In–S from the bottom) on GaSe-type In₂SSe (S–In–In–Se from the bottom), parallel", "r²SCAN+rVV10": 3.78, "LDA": 3.47}, {"member": "GaSe-type In₂SSe (S–In–In–Se from the bottom) on GaSe-type In₂SSe (Se–In–In–S from the bottom), parallel", "r²SCAN+rVV10": 3.25, "LDA": 3.01}, {"member": "Two layers of InSe, parallel", "r²SCAN+rVV10": 3.61, "LDA": 3.26}, {"member": "Two layers of GaSe-type GaTe, parallel", "r²SCAN+rVV10": 4.35, "LDA": 3.65}, {"member": "Two layers of GaSe-type AlTe, parallel", "r²SCAN+rVV10": 4.44, "LDA": 3.84}, {"member": "GaSe-type In₂SeTe (Se–In–In–Te from the bottom) on GaSe-type In₂SeTe (Te–In–In–Se from the bottom), parallel", "r²SCAN+rVV10": 3.24, "LDA": 2.87}, {"member": "GaSe-type In₂SeTe (Te–In–In–Se from the bottom) on GaSe-type In₂SeTe (Se–In–In–Te from the bottom), parallel", "r²SCAN+rVV10": 3.73, "LDA": 3.12}, {"member": "GaSe-type GaInTe₂ (Te–Ga–In–Te from the bottom) on GaSe-type GaInTe₂ (Te–In–Ga–Te from the bottom), parallel", "r²SCAN+rVV10": 3.7, "LDA": 3.15}, {"member": "GaSe-type GaInTe₂ (Te–In–Ga–Te from the bottom) on GaSe-type GaInTe₂ (Te–Ga–In–Te from the bottom), parallel", "r²SCAN+rVV10": 3.95}, {"member": "Two layers of GaSe-type InTe, parallel", "r²SCAN+rVV10": 3.59, "LDA": 2.99}]}]}